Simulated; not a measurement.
{"formula": "TlAg2RuCl6", "space_group": "R-3", "property": "Mössbauer parameters", "of": {"nucleus": "99Ru"}, "method": {"name": "r²SCAN+rVV10", "program": "dft", "known_error": "In our tests its isomer shifts missed 11 measured ones by 0.06 mm/s on average, of a range of 1.9."}, "notes": ["The parameters are for atoms at rest. Velocities are for the γ ray of 89.4 keV. The coupling is eQVzz, for the excited level's tabulated quadrupole moment Q of +231 mb (Stone, IAEA, INDC(NDS)-0833, 2021).", "The hyperfine field rests on the calculated magnetic order, leaves out its orbital and dipolar parts, which can be as large, and isn't given as a value. In our tests on two oxides, with parallel spins, it was 0.9 and 2.9 times the measured one.", "The isomer shift is against Ru metal, from the density at the nucleus by a straight line that is fitted to the measured shifts of 11 sites. Four of those are complex ions, which we calculated in salts of our own choice. We haven't compared this nucleus's calculated couplings with measured ones.", "Spin–orbit coupling is left out, which can move the gradients at and beside Tl. In our tests it moved some heavy elements' by next to nothing, and Bi's in Bi₂Se₃ by over half.", "The gradients are those of the magnetic state, whose order, uneven filling of the orbitals or slight distortion can give a site a gradient or an asymmetry that the structure's symmetry forbids.", "The gradient at Ru depends on how its open d shell is filled, which spin–orbit coupling, left out here, can change. In our tests on four salts of Fe with nearly degenerate d orbitals, the splittings were mostly 1.6 to 3 times too large.", "The remaining notes are on the crystal's structure and ground state.", "Without a U, the gap in r²SCAN+rVV10 of a compound with moments on an open d shell can be several times too narrow.", "The magnetic orders were compared without spin–orbit coupling, which is strong on Ru, and can change which is lowest.", "r²SCAN+rVV10 can choose the wrong magnetic order, or give one to a crystal that really has none."], "structure": {"cell": {"a": 6.676, "c": 20.03}, "sites": [["Tl", "3a", 0, 0, 0], ["Ag", "6c", 0, 0, 0.1615], ["Ru", "3b", 0, 0, 0.5], ["Cl", "18f", -0.0219, 0.2789, 0.5679]], "relaxed_in": "r²SCAN+rVV10", "starting_structure": "a calculated one from the Alexandria database"}, "values": {"sites": {"Ru": {"isomer_shift_mm_per_s": -0.64, "quadrupole_coupling_mm_per_s": 1.37, "Vzz_1e21_V_per_m2": 17.7, "asymmetry": 0.1, "Vzz_axis": "along c", "contact_hyperfine_field_T": null}}}, "ground_state": {"method": "r²SCAN+rVV10", "program": "dft", "energy_above_hull_meV_per_atom": 60, "magnetic_order": "antiferromagnetic"}, "notes_on_the_results": {"notes": ["At Ru the calculation gives a contact hyperfine field of size 18.7 T.", "By Löwdin's projections, Ru's d orbitals hold 6.79 electrons, and dxy + dx²−y² − (dxz + dyz)/2 − dz² is +0.55, with z along the axis of Vzz. These counts move charge from anions to cations, so they compare only between sites with like neighbours, and to about 0.03 electron. A positive imbalance makes Vzz more positive, but uneven p orbitals, which aren't counted, often outweigh it."]}, "run_times": {"this_property": ["r²SCAN+rVV10 single point with electric field gradients (20 atoms, 100 k-points, spin-polarised): 3.0 min on 16 vCPUs (Intel Xeon).", "r²SCAN+rVV10 single point (20 atoms, 100 k-points, spin-polarised): 2.4 min on 16 vCPUs (Intel Xeon).", "Together these used 87 vCPU-minutes."]}}